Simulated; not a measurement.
{"formula": "Ba2TmNbO6", "space_group": "Fm-3m", "property": "point defect", "of": {"defect": "W on Nb's site"}, "method": {"name": "r²SCAN supercell at one k-point, searched from several starting structures in PBEsol, relaxed in VASP, given its energies by single points in our DFT code, corrected for its size, and set against HSE06's band edges", "program": "VASP 6.6.1 for the supercells' structures, with our DFT code for their energies, our DFT code for the band edges and the permittivity, and pydefect 0.10.1 for the correction", "known_error": "Twenty donors' levels were 0.15 eV from measured ones on average, but the seven deeper than 0.1 eV were 0.4 off and the worst 1.4; formation energies were 0.5 eV off for Schottky and Frenkel pairs, nearly all in halides, and a like calculation of neutral oxygen vacancies was 0.8 eV off. All those tests but the oxygen vacancies' had VASP's energies for the supercells, and not our DFT code's. The cells weren't relaxed again in our DFT code, which would usually change the energies only slightly. A capture's relaxation and emission peak are more sensitive to that."}, "notes": ["Aligned by the mean electrostatic potential, HSE06's valence-band top lies 0.72 eV below r²SCAN's, and its conduction-band bottom 0.32 eV above r²SCAN's, whose gap is 3.46 eV with the supercell's settings. The 4f electrons of Tm are held in the core, so any band edge, level or trapping that they would bring is left out. Unless it is said below, a deep level stays put while those edges move, so its depth changes by that edge's shift.", "Where W has a partly filled d or f shell, its levels are less sure, since r²SCAN misplaces such a shell.", "Only the nearest neighbours are listed, so longer bonds may be left out. In such a compound of Nb, HSE06's gap may be too wide as well as too narrow, and the levels' depths err with it. The edges' error also passes into the formation energies of charged states, and of those with a shallow or localised carrier.", "Spin–orbit coupling is left out, though it is strong in the 5d shell of W, so any level or spin that involves that shell is less sure.", "The remaining notes are on the crystal's structure and ground state.", "Tm is calculated as trivalent, with its 4f electrons held in the core, so their moment and levels are left out. Its PAW file is pslibrary's, regenerated with an added f projector that was set by agreement with VASP.", "Tm's empty 4f level may really lie below the conduction band, and narrow the gap.", "The gap in r²SCAN is usually too narrow, unless a real 4f level lies inside it."], "caution": "Some of these results are doubtful; see the notes after them.", "structure": {"cell": {"a": 8.396}, "sites": [["Ba", "8c", 0.25, 0.25, 0.25], ["Tm", "4a", 0, 0, 0], ["Nb", "4b", 0.5, 0.5, 0.5], ["O", "24e", 0.2622, 0, 0]], "relaxed_in": "r²SCAN", "starting_structure": "a calculated one from the Materials Project"}, "values": {"host_band_gap_eV": 4.5, "stable_charges": [1, 0], "further_charges_may_be_stable": true, "transition_levels": [{"charges": "+1/0", "above_valence_band_eV": 3.57, "below_conduction_band_eV": 0.92, "kind": "electron localised at the defect"}], "formation_energy_with_fermi_level_at_valence_band_top_eV": {"+1": -3.61, "0": -0.04, "-1": 4.57}, "formation_energy_with_fermi_level_in_mid_gap_eV": -1.36, "growth_for_these_energies": {"favours_the_defect": "most", "chemical_potentials_from_elements_at_0_K_eV": {"W": 0.0, "Nb": -2.47}, "in_equilibrium_with": ["elemental W", "solid Ba₃Tm₂WO₉ (structure by analogy)", "solid Ba₆Tm₂W₃O₁₈ (structure by analogy)"]}, "unpaired_electrons": {"+1": 0, "0": 1}, "capture_of_a_carrier": {"charge_before": 0, "captures": "hole", "zero_phonon_line_eV": 3.57, "relaxation_energy_eV": 0.9, "mean_phonon_energy_meV": 83, "huang_rhys_factor": 10.8, "classical_barrier_to_nonradiative_capture_eV": 1.98, "emission_peak_if_radiative_eV": 2.67, "emission_width_at_300_K_eV": 0.67}}, "ground_state": {"method": "r²SCAN", "program": "our DFT code", "energy_above_hull_meV_per_atom": 0, "magnetic_order_without_4f_moments": "none"}, "notes_on_the_results": {"notes": ["Charges from +1 to −3 were calculated, in a supercell of 60 atoms whose images lie 10.3 Å apart. There, at one mean-value k-point, away from Γ, VASP relaxed 17 defect structures with PBEsol, and then, with r²SCAN, the best at each charge that the defect held. A relaxation stops, often at its first step in the second functional, once it is predicted to gain under 4 meV more in the first or 8 meV in the second, and that gain is counted. One that runs out of steps may have up to 50 meV left. The size correction (after Kumagai and Oba) uses a static permittivity of 45.", "The formation energies and levels are from single points in our DFT code with r²SCAN, at the same k-point, on the structures that VASP relaxed: the perfect cell's and the defect's at charges of +1, 0, −1 and −3, and also as the trapped electron distorts it. The elements' energies are our DFT code's too, as the chemical potentials are. The structures, the spins, the orbitals that decide which states count and the relaxation that follows a capture are VASP's. So are r²SCAN's own gap and band edges above, and the energy by which the perfect crystal traps a carrier, which therefore compares only roughly with the energies here. Our DFT code holds the 4f electrons of Tm in the core too, with an f projector that was set by agreement with VASP.", "At the level (+1/0) the electron is localised on a single W (one with 6 O neighbours). Its energy is taken from the orbital that it fills, in the distorted cell with that orbital empty, since r²SCAN would spread it out, and moves with the conduction-band bottom from r²SCAN to HSE06. It isn't known whether the defect can turn negative, since no starting structure put a second electron into the first one's distortion.", "At a charge of +1, it has 6 O at 1.93 Å, where Nb had 6 O at 2.00 Å. At a charge of 0 the defect has the localised electron. 71% of its orbital is on one W. The W's 6 bonds to O, of 1.93 Å, lengthen by between 0.00 and 0.07 Å.", "At a charge of 0 the defect can capture a hole from the valence-band top, which frees 3.57 eV. The atoms then move, by 1.9 amu^½ Å in mass-weighted distance, and give 0.90 eV to phonons, so the emission peaks at 2.67 eV. Of that relaxation, 0.41 eV is the correction for the cell's size, mostly for the ions' polarisation beyond it. The motion and its forces are only those within the cell. By the forces that set off that motion, the phonons' mean energy is 83 meV, and so the Huang–Rhys factor is 11. That makes the band 0.64 eV wide at half its height in the cold, and 0.67 eV at 300 K. The two states' parabolas cross 2.0 eV up, which is the classical barrier to capture without light. Any error in HSE06's gap passes into these energies. Stiff modes rule the phonons' mean energy, so the Huang–Rhys factor is a lower bound. This isn't the light of a transition within W's own d or f shells, which wasn't calculated. The hole is taken from its band's edge, though by this method it first traps itself in this crystal, by 0.44 eV, which would lower the zero-phonon line by as much. In our tests in GaN, this method's emission peaks were 0.15 to 0.9 eV too low.", "By this method an electron also traps itself in the perfect crystal, by 0.18 eV, so no more than the rest of its depth binds it to the defect.", "O₂ is taken as no richer than at 1000 K and 1 bar, and all else is at 0 K. With the Fermi level less than 3.61 eV above the valence-band top its energy is below zero, so it would form until it had pushed the Fermi level back. When neutral it costs about nothing, so it mixes freely with the host.", "Another form of this crystal is 1 meV per atom lower, so this one may be unstable to a distortion that this supercell can't hold."]}, "run_times": {"this_property": ["Our DFT code, r²SCAN single point (10 atoms, 4×4×4 k-mesh): 6 s on 4 vCPUs (AMD EPYC).", "Our DFT code, HSE06 single point (10 atoms, 4×4×4 k-mesh): 11 s on 16 vCPUs (AMD EPYC).", "Our DFT code, r²SCAN single point with band energies (10 atoms, 5×5×5 k-mesh, bands at 4 k-points): 5 s on 4 vCPUs (AMD EPYC).", "Our DFT code, r²SCAN DFPT Γ-point phonons, permittivity and Born charges with their ground state (10 atoms, 4×4×4 k-mesh, 4×4×4 k-mesh for the field's response in a reduced basis, 8×8×8 k-mesh for the sum of the electric susceptibility): 3.4 min on 4 vCPUs (AMD EPYC).", "pydefect, finite-size charge corrections, 23 runs: 2 to 3 s each on 4 vCPUs (AMD EPYC), summing to 63 s.", "Our DFT code, r²SCAN single point, 6 runs (60 atoms, 1 k-point): from 11 s (charged cell) to 35 s (spin-polarised) on 16 vCPUs (Intel Xeon), summing to 2.2 min.", "Our DFT code, r²SCAN single point with band energies (10 atoms, 5×5×5 k-mesh, bands at 16 k-points): 9 s on 16 vCPUs (Intel Xeon).", "Its runs, timed or not, include those on the perfect crystal, and any on an element, but not those behind its hull of competing phases."]}}